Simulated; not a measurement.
{"formula": "ZnSiP2", "space_group": "I-42d", "property": "a first look at the mean thermal expansion and, from orthorhombic up, each axis's", "method": {"name": "quasi-harmonic phonons in a learned potential, starting from the crystal as relaxed in r²SCAN", "program": "the learned potential PET-OMAD", "settings": {"potential": "PET-OMAD"}, "run_in": "PET-OMAD", "by_quantity": ["bulk modulus: PET-OMAD, Reuss's bound at 300 K, on a structure that the potential relaxed and DFT didn't", "Grüneisen parameter: PET-OMAD, quasi-harmonic to first order, on a structure that the potential relaxed and DFT didn't, at 300 K", "heat capacity: PET-OMAD, quasi-harmonic to first order, at constant pressure, on a structure that the potential relaxed and DFT didn't, at 300 K", "linear thermal expansion: PET-OMAD, quasi-harmonic to first order, on a structure that the potential relaxed and DFT didn't, at 300 K; a mean over directions", "mean linear thermal expansion: PET-OMAD, quasi-harmonic to first order, on a structure that the potential relaxed and DFT didn't; a mean over directions"], "in_general": "The potential, not DFT, relaxes the crystal, whose phonons are calculated with it pulled and pushed. Grüneisen's relation gives the expansion, at the volume of 0 K. A potential's phonons can change erratically with strain. Which axis expands most is often wrong. The potential gives the forces and stresses. Our own scripts relax the crystal and take its compliance and force constants by finite differences, phonopy interpolates those, and the scripts sum over the modes.", "caveats": ["In our test PET-OMAD ranked the axes rightly for only 11 of 22 crystals. It leaves out electrons, spins, defects, melting and other changes of phase, and any anharmonicity beyond the modes' shift with strain.", "This first-order formula was chosen here over the full quasi-harmonic one because it matched measured expansions better, and this crystal may have been among those compared."]}, "caution": "Some of these results are doubtful; see the notes after them.", "values": {"mean_linear_thermal_expansion_at_300_K_by_a_learned_potential_in_10⁻⁶/K": 4.4, "mean_linear_thermal_expansion_from_300_to_1000_K_by_a_learned_potential_in_10⁻⁶/K": 5.5, "mean_Grüneisen_parameter_at_300_K_by_a_learned_potential": 0.63, "thermal_pressure_coefficient_at_300_K_by_a_learned_potential_in_MPa/K": 1.17, "Reuss_bulk_modulus_at_300_K_by_a_learned_potential_in_GPa": "87.3 (and 89.3 at 0 K without vibrations)", "heat_capacity_at_constant_pressure_at_300_K_by_a_learned_potential_in_J/(K·mol_of_atoms)": 21.1, "thermal_expansion_along_a_at_300_K_by_a_learned_potential_in_10⁻⁶/K": 6.9, "thermal_expansion_along_b_at_300_K_by_a_learned_potential_in_10⁻⁶/K": 6.9, "thermal_expansion_along_c_at_300_K_by_a_learned_potential_in_10⁻⁶/K": -0.4}, "structure": {"cell": {"a": 5.377, "c": 10.466}, "sites": [["Zn", "4a", 0, 0, 0], ["Si", "4b", 0, 0, 0.5], ["P", "8d", 0.2668, 0.25, 0.125]], "relaxed_in": "r²SCAN", "starting_structure": "a calculated one from the Open Quantum Materials Database"}, "notes_on_the_results": {"notes": ["Thermal expansion, quasi-harmonic to first order, in the learned potential PET-OMAD, which learned PBEsol. The potential itself relaxed the crystal, to 18.72 Å³ per atom, and every value here is for that structure, which DFT didn't relax. The phonons are on a dense mesh, with the crystal pulled and pushed a little. The axes are those of its cell in I-42d, with a = 5.36 and c = 10.44 Å. The values along them are very unsure: the length of our pulls alone can part two equivalent directions by 10 × 10⁻⁶/K, as it did when hcp Zr was treated as orthorhombic. In our test PET-OMAD ranked the axes rightly for only 11 of 22 crystals. It leaves out electrons, spins, defects, melting and other changes of phase, and any anharmonicity beyond the modes' shift with strain.", "At 300 K the mean linear coefficient is 4.4 × 10⁻⁶/K: 6.9 across c and −0.4 along c. The mean coefficient is 0.4 at 100 K, 3.1 at 200 K, 5.1 at 400 K, 5.4 at 500 K, 5.7 at 700 K, 5.9 at 1000 K and 5.9 at 1300 K, and averages 5.5 from 300 to 1000 K. The modes and the stiffness are kept as at 0 K, so a real crystal's coefficient usually rises further when hot.", "At 300 K the coefficient is the mean Grüneisen parameter, 0.63, times the heat capacity, 1.86 J/(K cm³), over three times the bulk modulus, 87.7 GPa by Reuss's bound, all at the volume that zero-point motion gives at 0 K. The first two multiply to the thermal pressure coefficient, by which the pressure rises at fixed volume: 1.17 MPa/K.", "The lowest third of the modes, at 116 cm⁻¹ on average and with 54% of their kinetic energy on Zn, have a Grüneisen parameter of −0.37, and add −1.0 × 10⁻⁶/K to the mean coefficient. For the middle third (283 cm⁻¹, 65% on P) those are 1.20 and 2.9, and for the highest (439 cm⁻¹, 56% on P) 1.32 and 2.6.", "If the cell were held, the thermal pressure would grow by 1.33 across c and 0.84 along c, in MPa/K. The compliances that turn that into strain, at the volume of 0 K, are S₁₁ + S₁₂ = 7.45, S₁₃ = −3.66 and S₃₃ = 11.1 per TPa.", "Zero-point motion changes the static crystal's volume by +0.54%, and warming to 300 K by a further +0.17%. That takes the bulk modulus from the static crystal's 89.3 GPa to 87.3. The heat capacity at 300 K is 21.0 J/(K·mol of atoms) at constant volume, and 21.1 at constant pressure."], "on_the_method": {"caveats": ["The phonons are on a dense mesh, with the crystal pulled and pushed a little. The axes are those of its cell in I-42d, with a = 5.36 and c = 10.44 Å. The values along them are very unsure: the length of our pulls alone can part two equivalent directions by 10 × 10⁻⁶/K, as it did when hcp Zr was treated as orthorhombic."]}}, "run_times": {"this_calculation": ["The learned potential PET-OMAD, relaxation (8 atoms): 10 s on 4 vCPUs (AMD EPYC).", "The learned potential PET-OMAD, relaxation, and quasi-harmonic phonons in supercells (8-atom unit cell): 1.8 min on 4 vCPUs (AMD EPYC).", "Together these used 7.7 vCPU-minutes."]}}